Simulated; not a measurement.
{"formula": "MgCrF5", "space_group": "P2_12_12_1", "property": "magnetic ground state among collinear orders", "method": {"name": "r²SCAN+U (U = 1 eV on Cr)", "program": "dft", "known_error": "On oxides and halides with a U in our tests, it told rightly whether a magnet has a net moment or is an antiferromagnet in 158 of 184, missed measured ordered moments by 0.3 μB on average, and gave an order to 10 of 11 that really have none. Its competing phases and elements may have used any of our builds. Put on one zero, their energies agreed within 0.13 meV per atom in nine of ten, but about one magnetic run in fifty ended in another state."}, "notes": ["The moments are spins alone, and a site's is that within a sphere whose radius is about 0.4 of its atom's shortest bond.", "In our tests on five chlorides and bromides, the gap in r²SCAN with a U was up to 1.5 eV too narrow. We have tested no fluoride, whose gap may be several eV too narrow."], "caution": "Some of these results are doubtful; see the notes after them.", "structure": {"cell": {"a": 4.754, "b": 5.442, "c": 12.291}, "sites": [["Mg", "4a", 0.2451, 0.1604, 0.1128], ["Cr", "4a", 0.2414, 0.8487, 0.8974], ["F", "4a", 0.071, 0.5511, 0.8631], ["F", "4a", 0.0717, 0.8438, 0.0471], ["F", "4a", 0.0716, 0.5326, 0.6405], ["F", "4a", 0.0868, 0.8482, 0.4516], ["F", "4a", 0.1008, 0.1216, 0.2592]], "relaxed_in": "r²SCAN+U (U = 1 eV on Cr)", "starting_structure": "a guess, made by putting other elements into another crystal's structure, and relaxing or resizing it with learned potentials"}, "values": {"magnetic_order": "ferromagnetic", "kind_of_order_is_decided_in_this_method": false, "net_moment_μB_per_formula_unit": 3.0, "magnetisation_T": 0.44, "site_moments_μB": {"Cr": 2.35}, "list_of_orders": [{"order": "parallel spins", "energy_meV_per_magnetic_atom": 0}, {"order": "spins opposed in none of the Cr–Cr pairs at 3.63 Å, none at 4.75 Å and all at 5.08 Å", "energy_meV_per_magnetic_atom": 0.2}, {"order": "spins opposed in none of the Cr–Cr pairs at 3.63 Å, none at 4.75 Å and half at 5.08 Å", "energy_meV_per_magnetic_atom": 0.2}, {"order": "spins opposed in half of the Cr–Cr pairs at 3.63 Å, all at 4.75 Å and none at 5.08 Å", "energy_meV_per_magnetic_atom": 0.3}, {"order": "spins opposed in all of the Cr–Cr pairs at 3.63 Å, none at 4.75 Å and none at 5.08 Å", "energy_meV_per_magnetic_atom": 0.5}]}, "ground_state": {"method": "r²SCAN+U", "program": "dft", "energy_above_hull_meV_per_atom": 43}, "notes_on_the_results": {"notes": ["By their coarse meshes of k-points, the list's energies can be several meV off.", "The lowest orders that were compared lie within 1 meV per magnetic atom of each other, so in this method the crystal would order only below about 10 K, if at all, unless other pairs of spins couple more strongly.", "The magnetic order is undecided, since the lowest states are too close to rank with confidence. One of them has opposed spins and no net moment, and the values are for another.", "This is the lowest state found from 15 collinear starts. The list's distances and energies, per Cr, are from rougher runs with fewer k-points, on the structure relaxed from parallel spins. With the full k-points, and relaxed only where that promised a gain, the best other state lies 0.2 meV per Cr higher. The gap depends on the order: in r²SCAN+U and on the same k-points, another state, with opposed spins and no net moment, has a gap that is 0.09 eV wider. In the rougher runs, an opposed order at +0.7 meV per Cr has a gap in r²SCAN+U that is 0.36 eV wider than parallel spins'. The list leaves out further states, from +0.3 up."]}}